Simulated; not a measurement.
{"formula": "La3Pd2Zn4", "space_group": "C2/m", "property": "orbital make-up of the electronic states", "method": {"name": "r²SCAN, with Löwdin's projections of the states", "program": "our DFT code", "known_error": "In our tests on 61 crystals, our DFT code and VASP agreed within 0.05 eV on a centre and 1 point on a share nine times in ten, but another choice of orbitals often changes a share by 10 to 60% of itself, and typically moves a centre by 0.1 eV, or by 0.3 for an early metal's d and 0.7 for a metal's p."}, "notes": ["Our DFT code projects the states on free atoms' orbitals, made orthogonal by Löwdin's method, and our own script averages over energy, so counts and shares are approximate.", "A shell's centre is the mean energy of the middle 80% of its filled states, over all its element's atoms, and its marks are the means around their 10% and 90% points. Its count includes its share of the bonds, so a formally empty shell has one too.", "In our tests against measurement (in arXiv:1505.05245 and arXiv:2007.11150), r²SCAN put the d states of Zn and Cd 1.6 to 3.2 eV too high.", "Energies are from the Fermi level, and states are counted down to −12 eV, or −17 for La 5d and Zn 3d. A shell may have gaps between its marks, so its centre is a mean and needn't be a level. Weight in a distant band can pull a mark far out, and the centre too.", "Densities of states are of both spins, and are converged to about 5%, except beside narrow peaks and in dips. Those at the Fermi level are averaged over about 0.1 eV, so beside a steep edge they take in its tail.", "The rest of the states lies in shells that aren't named, such as most elements' outer s, or in no orbital, as between the atoms. Most metals' empty p shells aren't projected on, so their neighbours' counts and shares take in part of that weight.", "The d shell of La is wide enough to take in part of the neighbours' states, so its weight in the filled states and at the Fermi level can be too high.", "The f shell of La is empty in the free atom, so its count is mixed in from other states, and its weight in the filled states and at the Fermi level depends much on the projection."], "values": {"filled_shells": {"La 5d": {"electrons_per_atom": 2.5, "centre_eV": -2.11, "lower_mark_eV": -5.3, "upper_mark_eV": -0.3}, "La 4f": {"electrons_per_atom": 0.2, "centre_eV": -1.58, "lower_mark_eV": -4.5, "upper_mark_eV": -0.2}, "Pd 4d": {"electrons_per_atom": 9.3, "centre_eV": -3.22, "lower_mark_eV": -4.1, "upper_mark_eV": -2.6}, "Zn 3d": {"electrons_per_atom": 9.9, "centre_eV": -7.42, "lower_mark_eV": -7.7, "upper_mark_eV": -7.1}}, "states_at_the_fermi_level_per_eV_per_atom": 0.68, "mean_states_per_eV_per_atom_in_ranges_from_the_fermi_level": {"−1.5 to 0 eV": 0.49, "−0.3 to 0 eV": 0.58, "0 to 0.3 eV": 0.84, "0 to 1.5 eV": 0.81}, "shares_at_the_fermi_level_percent": {"La 5d": 54, "La 4f": 7, "Pd 4d": 5, "Zn 3d": 1, "the rest": 34}, "states_at_the_fermi_level_per_eV_per_atom_of_its_element": {"La 5d": 1.11, "La 4f": 0.14, "Pd 4d": 0.14, "Zn 3d": 0.008}}, "structure": {"cell": {"a": 11.147, "b": 4.459, "c": 8.696, "beta": 109.99}, "sites": [["La", "2a", 0, 0, 0], ["La", "4i", 0.3241, 0, 0.3414], ["Pd", "4i", 0.3939, 0, 0.7278], ["Zn", "4i", 0.0425, 0, 0.3797], ["Zn", "4i", 0.2756, 0, 0.9447]], "relaxed_in": "r²SCAN", "starting_structure": "a calculated one from the Alexandria database"}, "ground_state": {"method": "r²SCAN", "program": "our DFT code", "energy_above_hull_meV_per_atom": 24, "magnetic_order": "none"}, "notes_on_the_results": {"notes": ["Within 1.5 eV of the Fermi level the density of states, per eV and atom and averaged over about 0.1 eV, is highest (1.06) at +0.35 eV. Within 1.5 eV of the Fermi level it is lowest (0.27) at −1.20 eV."]}, "run_times": {"this_property": ["Our DFT code, r²SCAN single point with density of states (9 atoms, 405 k-points, 2,048-point k-mesh for the density of states): 50 s on 16 vCPUs (AMD EPYC)."]}}